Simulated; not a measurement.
{"material": "Ti₅Sn₃ on AlN(0001)", "family": "contacts to nitride semiconductors", "design": {"semiconductor": "AlN", "face": "(0001)", "contact": "Ti5Sn3"}, "name": "Ti₅Sn₃ on AlN(0001)", "semiconductor": "AlN", "semiconductor_face": "(0001)", "contact": "Ti5Sn3", "contact_structure": "relaxed from COD 1541129", "contact_space_group": "P6_3/mcm", "spin": "none, so any magnetic order is left out", "terminating_element": null, "segregated_element": null, "method": "Periodic cells of alternating semiconductor and contact, each with two interfaces and its own orientation of the contact, which takes the strain. The learned potential PET-MAD chose each cell's endings and arrangement. Our DFT code then relaxed all but the semiconductor's middle in r²SCAN (PAW, 480 eV). A barrier joins r²SCAN's Fermi level to the bulk's HSE06 band edges through the electrostatic potential in that middle, with spin–orbit coupling in the valence edge. It is the named face's, and the interface energy is the mean of that face's and the opposite one's. The interface energy is against the bulk semiconductor and the strained contact, whose strain energy is the learned potential's, at the chemical potentials given, which are in the middle of any range that is left free, and against the pure element for any added atoms. That with no reservoir has each cell at the potentials that favour it least, of those that the two crystals allow. A relaxation has settled once its forces are under 0.12 eV/Å and the next step promises under 0.03 eV, or once they are under 0.35 eV/Å and two steps have gained under 0.03 eV.", "check_against_measurements": {"summary": "This method failed its comparison with measurements on such contacts. Against published electron barriers of 13 contacts on GaN and AlN, it was 1.16 eV off (root mean square), though studies of n-type and p-type layers differ by more than that among themselves. Within one study, the difference between two contacts was 1.00 eV off, which is worse than the 0.42 eV of predicting none. AlGaN₂, BN, most compounds and interface energies are unchecked. That comparison came before the search was made to favour stoichiometric faces, and a rerun of most of its cases was still worse than predicting none. The calculated gaps of GaN and AlN are 3.15 and 5.61 eV, against a measured 3.43 (Liu et al., MRS Proceedings) and 6.02 (Physical Review B 82, 075208, 2010). So these values are this method's, and aren't known to be a real contact's.", "properties": {}}, "notes": ["with one cell, the barrier is that of the arrangement found, and another search could give a different one", "on this polar face the barrier is rough, as the potential's slope in the semiconductor's middle is followed in a straight line to the face", "every interface is clean and at 0 K; the search lets the outer 3 to 4 Å of each crystal mix, which for a reactive metal can take up most or all of the contact, as that may be only 11 Å thick", "the search is short and can miss the lowest arrangement, and the barriers have no image lowering or band bending", "the k-mesh is shifted to leave out the zone's centre, so states at a band's very edge aren't sampled; a negative barrier means that the Fermi level lies in the band, and its size is rough", "VASP supplied the band edges' small steps from the k-mesh to the true extrema, and the spin–orbit shift", "in choosing the cells, any more or less N than a stoichiometric face has was priced at whichever end of the semiconductor's range of chemical potentials favours it least", "the search could add or remove outer atoms, so the element that meets the contact needn't be the one that usually ends this face"], "electron_barrier_eV": 2.12, "hole_barrier_eV": 3.49, "hse06_band_gap_eV": 5.61, "interface_energy_J_per_m2": 1.81, "interface_energy_with_no_reservoir_J_per_m2": 1.91, "values_are": "means over the cells", "cells_without_a_result": 0, "barrier_standard_error_eV": 0.27, "barrier_standard_error_is": "from the 0.27 eV by which such a contact's cells usually scatter", "chemical_potentials_against_the_elements_eV": {"Al": -1.63, "N": -1.63, "Ti": -0.36, "Sn": -0.59}, "cells": [{"contact_face": "(0001)", "contact_strains_percent": [2.2, 2.2], "area_angstrom2": 58.5, "formula": "Al63N63Sn18Ti32", "electron_barrier_eV": 2.12, "hole_barrier_eV": 3.49, "interface_energy_J_per_m2": 1.81, "rough_electron_barrier_at_the_opposite_face_eV": 2.0, "k_mesh": [4, 4, 1], "largest_force_eV_per_angstrom": 0.069, "relaxation_settled": true, "thickest_mixed_layer_angstrom": 0.0, "contact_atoms": 50, "contact_atoms_over_3.6_angstrom_from_the_semiconductors": 36, "structure_from_the_learned_potential": {"lattice_angstrom": [[-1.553, 8.069, 0.0], [-6.212, -5.38, 0.0], [-1.367, -2.005, 39.48]], "species": ["Ti", "Ti", "Ti", "Ti", "Sn", "Sn", "Sn", "Ti", "Ti", "Ti", "Ti", "Ti", "N", "N", "N", "N", "N", "N", "N", "Al", "Al", "Al", "Al", "Al", "Al", "Al", "N", "N", "N", "N", "N", "N", "N", "Al", "Al", "Al", "Al", "Al", "Al", "Al", "N", "N", "N", "N", "N", "N", "N", "Al", "Al", "Al", "Al", "Al", "Al", "Al", "N", "N", "N", "N", "N", "N", "N", "Al", "Al", "Al", "Al", "Al", "Al", "Al", "N", "N", "N", "N", "N", "N", "N", "Al", "Al", "Al", "Al", "Al", "Al", "Al", "N", "N", "N", "N", "N", "N", "N", "Al", "Al", "Al", "Al", "Al", "Al", "Al", "N", "N", "N", "N", "N", "N", "N", "Al", "Al", "Al", "Al", "Al", "Al", "Al", "N", "N", "N", "N", "N", "N", "N", "Al", "Al", "Al", "Al", "Al", "Al", "Al", "N", "N", "N", "N", "N", "N", "N", "Al", "Al", "Al", "Al", "Al", "Al", "Al", "Sn", "Sn", "Sn", "Ti", "Ti", "Ti", "Ti", "Ti", "Ti", "Ti", "Ti", "Sn", "Sn", "Sn", "Ti", "Ti", "Sn", "Sn", "Sn", "Ti", "Ti", "Ti", "Ti", "Ti", "Sn", "Sn", "Sn", "Ti", "Ti", "Ti", "Ti", "Ti", "Sn", "Sn", "Sn", "Ti", "Ti", "Ti"], "cartesian_positions_angstrom": [[-6.502, -0.882, -14.559], [-5.091, 3.674, -14.534], [-2.137, -0.041, -14.193], [-6.302, -3.711, -13.811], [-7.12, 1.692, -13.418], [-2.606, 2.779, -13.414], [-4.091, -1.833, -13.354], [-3.096, 5.404, -12.448], [-4.598, 0.84, -12.014], [-6.384, -1.832, -11.805], [-6.162, 3.735, -11.778], [-1.435, 0.831, -11.714], [-6.131, -0.091, -10.383], [-4.766, 2.663, -10.381], [-3.104, 5.384, -10.383], [-3.089, 0.115, -10.354], [-4.702, -2.752, -10.273], [-0.02, 0.066, -10.272], [-1.483, 2.667, -10.267], [-6.276, 1.715, -9.7], [-1.555, 4.496, -9.685], [-4.636, 4.477, -9.682], [-4.57, -0.929, -9.686], [-1.569, -0.911, -9.676], [-3.142, 1.891, -9.676], [-6.203, -3.586, -9.492], [-1.554, 4.491, -7.816], [-4.65, 4.478, -7.814], [-6.228, 1.771, -7.815], [-1.562, -0.903, -7.81], [-4.635, -0.906, -7.807], [-3.115, 1.819, -7.801], [-6.211, -3.588, -7.673], [-6.2, -0.012, -7.181], [-4.678, 2.683, -7.178], [-3.105, 0.016, -7.179], [-3.106, 5.378, -7.167], [-1.556, 8.046, -7.148], [-1.569, 2.704, -7.145], [-4.638, -2.685, -7.144], [-4.648, -2.687, -5.274], [-6.209, -0.007, -5.298], [-3.104, 0.005, -5.297], [-4.667, 2.688, -5.296], [-0.002, -0.013, -5.276], [-1.562, 2.696, -5.274], [-3.106, 5.378, -5.293], [-6.212, -3.588, -4.674], [-1.552, 4.486, -4.666], [-4.655, -0.895, -4.669], [-6.213, 1.786, -4.668], [-1.557, -0.898, -4.667], [-3.111, 1.795, -4.669], [-4.657, 4.479, -4.666], [-6.212, -3.586, -2.781], [-1.553, 4.483, -2.781], [-4.659, -0.897, -2.781], [-6.212, 1.793, -2.781], [-1.553, -0.897, -2.781], [-3.106, 1.793, -2.781], [-4.659, 4.483, -2.781], [-4.659, -2.69, -2.193], [-6.212, 0.0, -2.193], [-3.106, 0.0, -2.193], [-4.659, 2.69, -2.193], [0.0, 0.0, -2.193], [-1.553, 2.69, -2.193], [-3.106, 5.38, -2.193], [-4.659, -2.69, -0.294], [-6.212, 0.0, -0.294], [-3.106, 0.0, -0.294], [-4.659, 2.69, -0.294], [0.0, 0.0, -0.294], [-1.553, 2.69, -0.294], [-3.106, 5.38, -0.294], [-6.212, -3.586, 0.294], [-1.553, 4.483, 0.294], [-4.659, -0.897, 0.294], [-6.212, 1.793, 0.294], [-1.553, -0.897, 0.294], [-3.106, 1.793, 0.294], [-4.659, 4.483, 0.294], [-6.212, -3.586, 2.193], [-1.553, 4.483, 2.193], [-4.659, -0.897, 2.193], [-6.212, 1.793, 2.193], [-1.553, -0.897, 2.193], [-3.106, 1.793, 2.193], [-4.659, 4.483, 2.193], [-4.659, -2.69, 2.781], [-6.212, 0.0, 2.781], [-3.106, 0.0, 2.781], [-4.659, 2.69, 2.781], [0.0, 0.0, 2.781], [-1.553, 2.69, 2.781], [-3.106, 5.38, 2.781], [-4.657, -2.691, 4.692], [-6.211, -0.004, 4.697], [-3.108, -0.001, 4.692], [-4.656, 2.692, 4.697], [-0.004, 0.002, 4.697], [-1.553, 2.69, 4.694], [-3.106, 5.382, 4.693], [-6.21, -3.581, 5.256], [-1.558, 4.482, 5.256], [-4.655, -0.901, 5.259], [-6.212, 1.794, 5.244], [-1.559, -0.897, 5.259], [-3.103, 1.79, 5.256], [-4.657, 4.489, 5.259], [-6.211, 1.794, 7.16], [-1.56, 4.482, 7.182], [-3.1, 1.789, 7.182], [-6.208, -3.578, 7.182], [-1.564, -0.897, 7.187], [-4.65, -0.905, 7.187], [-4.654, 4.496, 7.188], [-7.768, 2.69, 7.697], [-6.208, -0.002, 7.696], [-4.657, 2.696, 7.697], [-1.552, 2.691, 7.731], [-3.101, 5.386, 7.749], [-3.112, 0.003, 7.748], [-4.656, -2.694, 7.75], [-7.766, 2.682, 9.612], [-6.202, 0.005, 9.611], [-4.667, 2.697, 9.613], [-1.553, 2.691, 9.679], [-3.12, 0.011, 9.712], [-3.09, 5.388, 9.713], [-4.661, -2.706, 9.715], [-6.213, 1.795, 10.127], [-1.527, 4.484, 10.224], [-3.12, 1.817, 10.225], [-6.227, -3.607, 10.228], [-4.641, 4.48, 10.284], [-1.559, -0.877, 10.283], [-4.672, -0.908, 10.286], [-0.553, 0.337, 12.664], [-6.225, -0.65, 12.666], [-4.088, 3.008, 12.667], [-4.431, -2.882, 12.836], [-3.382, -0.1, 12.829], [-3.047, 5.675, 12.83], [-1.55, 2.689, 13.882], [-6.21, 1.793, 13.962], [-1.618, -0.495, 15.258], [-4.986, -1.151, 15.269], [-4.281, 4.337, 15.27], [-5.542, -3.903, 15.326], [-1.62, 5.218, 15.317], [-3.713, 1.367, 15.317], [-6.206, 1.778, 16.642], [-1.562, 2.693, 16.62], [-6.134, -0.764, 17.996], [-4.06, 3.127, 17.998], [-0.679, 0.31, 17.962], [-4.594, -3.088, 18.0], [-2.755, 5.618, 18.002], [-3.482, 0.175, 17.99], [-6.224, 1.757, 19.321], [-1.579, 2.684, 19.327], [-1.625, 5.199, 20.699], [-5.589, -3.954, 20.624], [-3.732, 1.356, 20.677], [-5.025, -1.174, 20.748], [-1.687, -0.571, 20.578], [-4.313, 4.28, 20.757], [-6.164, 1.706, 22.098], [-1.626, 2.724, 22.098], [-6.155, -0.836, 23.582], [-4.137, 3.073, 23.597], [-0.633, 0.326, 23.166], [-4.656, -3.166, 23.178], [-2.92, 5.673, 23.264], [-3.435, 0.038, 23.241]]}, "structure_relaxed_in_r2scan": {"lattice_angstrom": [[-1.553, 8.069, 0.0], [-6.212, -5.38, 0.0], [-1.351, -2.036, 39.506]], "species": ["Ti", "Ti", "Ti", "Ti", "Sn", "Sn", "Sn", "Ti", "Ti", "Ti", "Ti", "Ti", "N", "N", "N", "N", "N", "N", "N", "Al", "Al", "Al", "Al", "Al", "Al", "Al", "N", "N", "N", "N", "N", "N", "N", "Al", "Al", "Al", "Al", "Al", "Al", "Al", "N", "N", "N", "N", "N", "N", "N", "Al", "Al", "Al", "Al", "Al", "Al", "Al", "N", "N", "N", "N", "N", "N", "N", "Al", "Al", "Al", "Al", "Al", "Al", "Al", "N", "N", "N", "N", "N", "N", "N", "Al", "Al", "Al", "Al", "Al", "Al", "Al", "N", "N", "N", "N", "N", "N", "N", "Al", "Al", "Al", "Al", "Al", "Al", "Al", "N", "N", "N", "N", "N", "N", "N", "Al", "Al", "Al", "Al", "Al", "Al", "Al", "N", "N", "N", "N", "N", "N", "N", "Al", "Al", "Al", "Al", "Al", "Al", "Al", "N", "N", "N", "N", "N", "N", "N", "Al", "Al", "Al", "Al", "Al", "Al", "Al", "Sn", "Sn", "Sn", "Ti", "Ti", "Ti", "Ti", "Ti", "Ti", "Ti", "Ti", "Sn", "Sn", "Sn", "Ti", "Ti", "Sn", "Sn", "Sn", "Ti", "Ti", "Ti", "Ti", "Ti", "Sn", "Sn", "Sn", "Ti", "Ti", "Ti", "Ti", "Ti", "Sn", "Sn", "Sn", "Ti", "Ti", "Ti"], "cartesian_positions_angstrom": [[-6.467, -0.813, -14.555], [-5.065, 3.704, -14.488], [-2.158, -0.01, -14.178], [-6.298, -3.68, -13.792], [-7.161, 1.717, -13.361], [-2.603, 2.786, -13.38], [-4.087, -1.783, -13.276], [-3.088, 5.383, -12.382], [-4.646, 0.892, -11.964], [-6.423, -1.814, -11.808], [-6.137, 3.786, -11.793], [-1.433, 0.802, -11.717], [-6.141, -0.066, -10.324], [-4.744, 2.663, -10.316], [-3.108, 5.383, -10.335], [-3.09, 0.101, -10.288], [-4.696, -2.747, -10.199], [-0.028, 0.065, -10.199], [-1.487, 2.669, -10.213], [-6.275, 1.738, -9.696], [-1.557, 4.503, -9.686], [-4.637, 4.47, -9.67], [-4.581, -0.926, -9.685], [-1.577, -0.91, -9.666], [-3.132, 1.881, -9.668], [-6.204, -3.583, -9.492], [-1.553, 4.496, -7.782], [-4.646, 4.477, -7.772], [-6.225, 1.777, -7.78], [-1.564, -0.905, -7.77], [-4.641, -0.901, -7.774], [-3.113, 1.817, -7.764], [-6.213, -3.585, -7.646], [-6.2, -0.008, -7.187], [-4.676, 2.684, -7.181], [-3.106, 0.016, -7.184], [-3.104, 5.378, -7.166], [-1.557, 8.048, -7.16], [-1.568, 2.708, -7.155], [-4.637, -2.683, -7.157], [-4.647, -2.686, -5.262], [-6.208, -0.005, -5.28], [-3.104, 0.006, -5.279], [-4.668, 2.689, -5.278], [-0.003, -0.011, -5.263], [-1.561, 2.699, -5.26], [-3.105, 5.379, -5.272], [-6.211, -3.586, -4.691], [-1.551, 4.487, -4.677], [-4.654, -0.894, -4.681], [-6.214, 1.787, -4.681], [-1.557, -0.897, -4.679], [-3.111, 1.797, -4.681], [-4.657, 4.48, -4.677], [-6.212, -3.586, -2.781], [-1.553, 4.483, -2.781], [-4.659, -0.897, -2.781], [-6.212, 1.793, -2.781], [-1.553, -0.897, -2.781], [-3.106, 1.793, -2.781], [-4.659, 4.483, -2.781], [-4.659, -2.69, -2.193], [-6.212, 0.0, -2.193], [-3.106, 0.0, -2.193], [-4.659, 2.69, -2.193], [0.0, 0.0, -2.193], [-1.553, 2.69, -2.193], [-3.106, 5.38, -2.193], [-4.659, -2.69, -0.294], [-6.212, 0.0, -0.294], [-3.106, 0.0, -0.294], [-4.659, 2.69, -0.294], [0.0, 0.0, -0.294], [-1.553, 2.69, -0.294], [-3.106, 5.38, -0.294], [-6.212, -3.586, 0.294], [-1.553, 4.483, 0.294], [-4.659, -0.897, 0.294], [-6.212, 1.793, 0.294], [-1.553, -0.897, 0.294], [-3.106, 1.793, 0.294], [-4.659, 4.483, 0.294], [-6.212, -3.586, 2.193], [-1.553, 4.483, 2.193], [-4.659, -0.897, 2.193], [-6.212, 1.793, 2.193], [-1.553, -0.897, 2.193], [-3.106, 1.793, 2.193], [-4.659, 4.483, 2.193], [-4.659, -2.69, 2.781], [-6.212, 0.0, 2.781], [-3.106, 0.0, 2.781], [-4.659, 2.69, 2.781], [0.0, 0.0, 2.781], [-1.553, 2.69, 2.781], [-3.106, 5.38, 2.781], [-4.658, -2.691, 4.68], [-6.211, -0.004, 4.68], [-3.107, 0.001, 4.68], [-4.656, 2.693, 4.68], [-0.004, 0.001, 4.68], [-1.553, 2.69, 4.682], [-3.105, 5.381, 4.68], [-6.211, -3.585, 5.271], [-1.554, 4.484, 5.272], [-4.656, -0.9, 5.273], [-6.212, 1.794, 5.256], [-1.558, -0.897, 5.273], [-3.105, 1.792, 5.272], [-4.657, 4.488, 5.273], [-6.211, 1.794, 7.142], [-1.554, 4.486, 7.174], [-3.106, 1.792, 7.174], [-6.21, -3.584, 7.173], [-1.563, -0.897, 7.174], [-4.653, -0.903, 7.174], [-4.654, 4.494, 7.174], [-7.764, 2.68, 7.741], [-6.202, 0.008, 7.744], [-4.668, 2.697, 7.742], [-1.553, 2.691, 7.758], [-3.101, 5.384, 7.777], [-3.112, 0.002, 7.777], [-4.658, -2.694, 7.777], [-7.765, 2.666, 9.623], [-6.19, 0.017, 9.628], [-4.68, 2.706, 9.625], [-1.553, 2.692, 9.67], [-3.119, 0.021, 9.697], [-3.08, 5.378, 9.698], [-4.673, -2.71, 9.696], [-6.211, 1.798, 10.26], [-1.508, 4.483, 10.255], [-3.126, 1.83, 10.253], [-6.235, -3.622, 10.252], [-4.643, 4.501, 10.328], [-1.574, -0.891, 10.324], [-4.656, -0.919, 10.329], [-0.543, 0.345, 12.66], [-6.257, -0.666, 12.678], [-4.087, 2.97, 12.667], [-4.381, -2.843, 12.925], [-3.381, -0.15, 12.901], [-3.106, 5.671, 12.903], [-1.56, 2.661, 13.931], [-6.22, 1.787, 13.972], [-1.567, -0.442, 15.208], [-5.052, -1.144, 15.227], [-4.272, 4.226, 15.235], [-5.533, -3.897, 15.357], [-1.64, 5.21, 15.359], [-3.722, 1.334, 15.363], [-6.214, 1.781, 16.678], [-1.566, 2.669, 16.667], [-6.152, -0.767, 18.023], [-4.064, 3.12, 18.027], [-0.699, 0.278, 17.981], [-4.619, -3.116, 18.035], [-2.803, 5.612, 18.073], [-3.497, 0.159, 18.063], [-6.225, 1.765, 19.355], [-1.579, 2.66, 19.362], [-1.607, 5.191, 20.738], [-5.578, -3.945, 20.658], [-3.733, 1.354, 20.726], [-4.975, -1.192, 20.75], [-1.639, -0.53, 20.645], [-4.31, 4.285, 20.782], [-6.175, 1.722, 22.129], [-1.619, 2.703, 22.125], [-6.149, -0.816, 23.57], [-4.109, 3.061, 23.623], [-0.623, 0.324, 23.229], [-4.669, -3.182, 23.215], [-2.926, 5.684, 23.298], [-3.41, -0.006, 23.262]]}}], "notes_on_the_results": {"notes": ["the search could add or remove atoms at the chemical potentials given, as if from a reservoir, and the interface energy includes what that gained; had the two crystals been their only source, with pure elements left over, the same cells would give 1.91 J/m², or less if those elements reacted in turn"]}, "run_times": ["structure search with the learned potential PET-MAD (176 atoms): 875 s on 16 vCPUs (AMD EPYC).", "r²SCAN relaxation in our DFT code (176 atoms): 264 s on 16 vCPUs (AMD EPYC).", "r²SCAN single point in our DFT code (176 atoms): 1,149 s on 16 vCPUs (Intel Xeon)."]}